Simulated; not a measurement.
{"formula": "HfZrO", "space_group": "P2_1/c", "property": "plasma frequency and Fermi velocity", "method": {"name": "r²SCAN", "program": "The DFT code and BoltzTraP2 26.3.1", "known_error": "In our tests on 28 metals, its plasma frequencies missed the measured ones by 13% in the median and were mostly too high, most of all in the magnets Fe and FeSn, at 1.7 and 2.6 times the measured."}, "notes": ["BoltzTraP2 interpolated the bands from 2254 irreducible k-points. The sums over the Fermi surface are at 300 K, without spin–orbit coupling. The plasma frequency is Drude's, unscreened. All electrons are taken to have one mean free path λ, which isn't calculated. Correlations that make electrons heavier are left out."], "values": {"plasma_frequency_eV": 2.62, "rms_fermi_velocity_1e5_m_per_s": 3.85, "resistivity_times_mean_free_path_1e-16_ohm_m2": 28.9, "lowest_plasma_frequency_eV": 2.14, "highest_plasma_frequency_eV": 3.27, "resistivity_times_mean_free_path_along_best_axis_1e-16_ohm_m2": 20.9, "resistivity_times_mean_free_path_along_worst_axis_1e-16_ohm_m2": 38.3}, "structure": {"cell": {"a": 5.558, "b": 5.154, "c": 6.52, "beta": 90.32}, "sites": [["Hf", "4e", 0.0812, 0.2402, 0.375], ["Zr", "4e", 0.417, 0.7456, 0.8734], ["O", "4e", 0.2436, 0.0015, 0.1201]], "relaxed_in": "r²SCAN", "starting_structure": "a calculated one from the Alexandria database"}, "ground_state": {"method": "r²SCAN", "program": "dft", "energy_above_hull_meV_per_atom": 23, "magnetic_order": "none"}, "notes_on_the_results": {"notes": ["The plasma frequency is 3.27 eV along b, 2.30 at 4° from [10−1] and 2.14 at 13° from [101], with a root mean square of 2.62. On their own k-mesh, these sums have 0.28 states per eV and atom at the Fermi level.", "The resistivity times λ is 20.9 × 10⁻¹⁶ Ω m² along b, 33.5 at 7° from [10−1] and 38.3 at 16° from [101], with a harmonic mean of 28.9."]}, "run_times": {"this_property": ["r²SCAN single point with band energies, 8 runs (12 atoms, 240 k-points): from 16 s (bands at 124 k-points) to 50 s (bands at 1,127 k-points) on 16 vCPUs (AMD EPYC), summing to 3.9 min.", "BoltzTraP2, band interpolation and Boltzmann transport, 4 runs (12 atoms, 8 bands): from 4 s (124 irreducible k-points) to 28 s (2,254 irreducible k-points) on 4 vCPUs (Intel Xeon), summing to 42 s.", "Together these used 65 vCPU-minutes."]}}